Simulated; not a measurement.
{"formula": "CoPt3", "space_group": "Pmmm", "property": "plasma frequency and Fermi velocity", "method": {"name": "r²SCAN", "program": "The DFT code and BoltzTraP2 26.3.1", "known_error": "In our tests on 28 metals, its plasma frequencies missed the measured ones by 13% in the median and were mostly too high, most of all in the magnets Fe and FeSn, at 1.7 and 2.6 times the measured."}, "notes": ["BoltzTraP2 interpolated the bands from 1404 irreducible k-points. The sums over the Fermi surface are at 300 K, without spin–orbit coupling. The plasma frequency is Drude's, unscreened. All electrons are taken to have one mean free path λ, which isn't calculated. Correlations that make electrons heavier are left out.", "These are the figures of the magnetic order that is given, and can change much with that order.", "The remaining notes are on the crystal's structure and ground state.", "r²SCAN puts the magnetic metals Cr, Fe and Co too low in energy beside many of their compounds, so one that has been made can seem unstable, most of all where that element is among its competing phases.", "r²SCAN can give a metal moments that are too large, or that the real one lacks, and can choose the wrong order."], "values": {"plasma_frequency_eV": 6.12, "rms_fermi_velocity_1e5_m_per_s": 4.91, "resistivity_times_mean_free_path_1e-16_ohm_m2": 7.45, "lowest_plasma_frequency_eV": 5.0, "highest_plasma_frequency_eV": 7.22, "resistivity_times_mean_free_path_along_best_axis_1e-16_ohm_m2": 5.52, "resistivity_times_mean_free_path_along_worst_axis_1e-16_ohm_m2": 10.7, "spin_polarisation_of_current_percent": 13}, "structure": {"cell": {"a": 2.719, "b": 3.862, "c": 5.502}, "sites": [["Co", "1a", 0, 0, 0], ["Pt", "1c", 0, 0, 0.5], ["Pt", "2t", 0.5, 0.5, 0.2396]], "relaxed_in": "r²SCAN", "starting_structure": "a calculated one from the Alexandria database"}, "ground_state": {"method": "r²SCAN", "program": "dft", "energy_above_hull_meV_per_atom": 54, "magnetic_order": "ferromagnetic"}, "notes_on_the_results": {"notes": ["The plasma frequency is 7.22 eV along a, 5.93 along c and 5.00 along b, with a root mean square of 6.12.", "The resistivity times λ is 5.52 × 10⁻¹⁶ Ω m² along a, 7.78 along c and 10.7 along b, with a harmonic mean of 7.45.", "The mean plasma frequency is 4.61 eV for the majority spin and 4.02 eV for the minority spin, which add in squares. In these sums the two spins have 0.24 and 0.61 states per eV and atom, with root-mean-square velocities of 6.94 and 3.82 × 10⁵ m/s. With one relaxation time, the current's spin polarisation is 13%, in favour of the majority spin.", "The remaining notes are on the crystal's structure and ground state.", "The crystal lies 54 meV per atom above another structure of this formula, a measured one (COD 1524398) in space group Pm-3m."]}, "run_times": {"this_property": ["r²SCAN single point with band energies, 6 runs (4 atoms, 3,456 k-points, spin-polarised): from 10 s (bands at 560 k-points) to 35 s (bands at 320 k-points) on 16 vCPUs, summing to 1.9 min.", "BoltzTraP2, band interpolation and Boltzmann transport, 3 runs (4 atoms, 15 bands): from 22 s (220 irreducible k-points) to 35 s (1,404 irreducible k-points) on 4 vCPUs (AMD EPYC), summing to 79 s.", "Together these used 36 vCPU-minutes."]}}